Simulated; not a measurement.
{"formula": "Ag2Mn(BO3)2", "space_group": "R-3", "property": "band gap", "method": {"name": "HSE06, without phonons or spin–orbit coupling", "program": "dft", "known_error": "In our tests on 44 magnetic insulators of 3d metals, HSE06 missed the measured gap, mostly an edge of absorption, by 0.7 eV on average, and was usually too wide."}, "notes": ["Whether the gap is direct is judged in the zone of the magnetic cell, which is twice as large as the crystal's primitive cell and folds its bands.", "Excitations within a partly filled d shell can absorb light far below this gap.", "The remaining notes are on the crystal's structure and ground state.", "r²SCAN+U can choose the wrong magnetic order, or give one to a crystal that really has none."], "structure": {"cell": {"a": 4.819, "c": 17.269}, "sites": [["Ag", "6c", 0, 0, 0.1908], ["Mn", "3a", 0, 0, 0], ["B", "6c", 0, 0, 0.3938], ["O", "18f", 0.0221, 0.4165, 0.2689]], "relaxed_in": "r²SCAN+U (U = 1.7 eV on Mn)", "starting_structure": "a calculated one from the Open Quantum Materials Database"}, "values": {"band_gap_eV": 2.7, "gap_type": "direct", "least_direct_gap_eV": 2.7, "sizes_of_the_largest_moments_within_atomic_spheres_μB": {"Mn": 2.69}}, "ground_state": {"method": "r²SCAN+U", "program": "dft", "energy_above_hull_meV_per_atom": 45, "band_gap_eV": 1.6, "magnetic_order": "antiferromagnetic"}, "notes_on_the_results": {"notes": ["The remaining notes are on the crystal's structure and ground state.", "The crystal's relaxation began in space group P-1 with 11 atoms in the primitive cell, and ended within 0.03 Å of the higher symmetry of space group R-3."]}, "run_times": {"this_property": ["HSE06 single point with band energies (22 atoms, 50 k-points, bands at 11 k-points, spin-polarised): 81 s on 16 vCPUs (AMD EPYC)."]}}